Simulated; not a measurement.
{"formula": "Nb4AgSnC2", "space_group": "P-6m2", "property": "relaxed structure and formation energy", "method": {"name": "r²SCAN", "program": "dft", "known_error": "On alloys and other crystals with few anions or none in our tests, it missed measured formation enthalpies by 0.05 eV per atom and volumes by 1.5% on average. Its competing phases and elements may have used any of our builds. Put on one zero, their energies agreed within 0.13 meV per atom in nine of ten, but about one magnetic run in fifty ended in another state."}, "notes": ["A learned potential took the relaxation's first steps, and DFT finished it. No distortion of lower symmetry was looked for, except any that an order of spins or orbitals brings, so the crystal may be unstable against one.", "The values with spin–orbit coupling rest on a further run, with no atom moved. All the others leave it out.", "The hull is built from a list of measured and predicted phases of these elements, in the same method. Most of those were relaxed by a learned potential and then loosely by DFT, which in a few left the potential's cell as it was.", "In our tests the cohesive energies of 22 transition metals missed by 0.4 eV per atom on average, and a compound carries its elements' errors in proportion.", "The states at the Fermi level are averaged over about 0.1 eV.", "A label such as Nb1 counts that element's sites, in the structure's order.", "Our list of phases has no other structure of this formula, so none was compared.", "r²SCAN puts grey tin, the reference for Sn, about 0.1 eV per atom too far below white tin, the metal (against the real difference in Mehl et al., arXiv:2010.07168). So a metal's formation energy can be about 0.1 eV too high for each Sn atom, as our fit to measured intermetallics also finds, with a wide scatter. That changes its energy above the hull only where elemental Sn is a competing phase."], "structure": {"cell": {"a": 3.199, "c": 14.039}, "sites": [["Nb", "2g", 0, 0, 0.3326], ["Nb", "2h", "1/3", "2/3", 0.1667], ["Ag", "1a", 0, 0, 0], ["Sn", "1d", "1/3", "2/3", 0.5], ["C", "2i", "2/3", "1/3", 0.2473]], "relaxed_in": "r²SCAN", "before_relaxation": {"source": "a calculated one from the Open Quantum Materials Database", "space_group": "P-6m2", "cell": {"a": 3.217, "c": 14.112}, "sites": [["Nb", "2g", 0, 0, 0.3324], ["Nb", "2h", "1/3", "2/3", 0.1666], ["Ag", "1a", 0, 0, 0], ["Sn", "1d", "1/3", "2/3", 0.5], ["C", "2i", "2/3", "1/3", 0.2475]]}}, "values": {"formation_energy_eV_per_atom": -0.364, "energy_above_hull_meV_per_atom": 100, "cohesive_energy_eV_per_atom": 6.25, "band_gap_eV": 0.0, "states_at_fermi_level_per_eV_per_atom": 0.54, "unenhanced_sommerfeld_coefficient_mJ_per_K2_per_mol_of_atoms": 1.28, "density_g_per_cm3": 8.31, "volume_Å3_per_atom": 15.55, "magnetic_order": "none", "formation_energy_with_spin_orbit_eV_per_atom": -0.366, "band_gap_with_spin_orbit_eV": 0.0, "states_at_fermi_level_with_spin_orbit_per_eV_per_atom": 0.54, "dimensions_of_bonding": 3, "is_polar": false, "nearest_neighbours_Å": {"Nb–C": 2.17, "Nb–Ag": 2.98, "Nb–Sn": 2.99}, "neighbours": {"Nb1": "3 C at 2.20 Å, 9 Nb (3 at 2.97 and 6 at 3.20 Å) and 3 Sn at 2.99 Å", "Nb2": "3 C at 2.17 Å, 9 Nb (3 at 2.97 and 6 at 3.20 Å) and 3 Ag at 2.98 Å", "Ag": "6 Nb at 2.98 Å and 6 Ag at 3.20 Å [anticuboctahedron]", "Sn": "6 Nb at 2.99 Å and 6 Sn at 3.20 Å [anticuboctahedron]", "C": "6 Nb (3 at 2.17 and 3 at 2.20 Å) [CNb₆ octahedron, angles 86 to 95°]"}, "lowest_mixture_of_other_formulas": [{"formula": "Nb2SnC", "space_group": "P6_3/mmc", "share_of_atoms": 0.5, "formation_energy_eV_per_atom": -0.486, "structure_is_from": "the Materials Project"}, {"formula": "Nb2C", "space_group": "Pnma", "share_of_atoms": 0.375, "formation_energy_eV_per_atom": -0.591, "structure_is_from": "the Materials Project"}, {"formula": "Ag", "share_of_atoms": 0.125}], "energy_above_that_mixture_meV_per_atom": 100}, "notes_on_the_results": {"notes": ["Through its 3 C, each Nb shares edges with 3 Nb, and corners with 9 Nb (Nb–C–Nb 93 to 179°). That count leaves out Ag and Sn.", "The formation energy is relative to bcc Nb, fcc Ag, grey Sn and graphite.", "No lower state came from starting with parallel or opposed spins."]}, "run_times": {"relaxation_and_ground_state": ["The learned potential PET-MAD, first guess at the structure, which DFT may not use (8 atoms): 13 s on 4 vCPUs (AMD EPYC).", "r²SCAN single point, 11 runs (8 atoms): from 11 s (363 k-points, light settings) to 32 s (363 k-points, spin-polarised, light settings) on 4 vCPUs (Intel Xeon), summing to 3.7 min.", "r²SCAN single point, 2 runs (16 atoms, spin-polarised, light settings): 31 s (216 k-points) and 74 s (288 k-points) on 16 vCPUs (Intel Xeon).", "r²SCAN relaxation (8 atoms, 432 k-points, 5 steps): 23 s on 4 vCPUs (Intel Xeon).", "r²SCAN single point with band energies (8 atoms, 432 k-points, bands at 164 k-points): 52 s on 4 vCPUs (Intel Xeon).", "r²SCAN single point with density of states (8 atoms, 162 k-points, 1,296-point k-mesh for the density of states): 31 s on 4 vCPUs (Intel Xeon).", "r²SCAN+SOC single point with density of states (8 atoms, 162 k-points, 1,296-point k-mesh for the density of states): 31 s on 16 vCPUs (Intel Xeon).", "Together these used 59 vCPU-minutes."]}}